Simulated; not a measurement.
{"formula": "LaGaBi2", "space_group": "P6/mmm", "property": "optical response and colour of a metal", "method": {"name": "r²SCAN+rVV10", "program": "dft", "known_error": "In our tests on 21 metals, its reflectance near 633 nm missed the measured one by 4 percentage points in the median, but by 19 to 28 in copper, TiN and AuAl₂, and in an earlier test by 38 in VN."}, "notes": ["The spectrum is that of independent particles, without local fields or spin–orbit coupling. The free electrons' damping isn't calculated, but taken as 0.1 eV. The transitions between bands are smeared by 0.1 eV, and their lifetimes, which would smooth peaks and dips, are left out.", "A reflectance is a flat surface's at normal incidence, and the colour is that of its mirror reflection in daylight. They and ε are means over polarisations. The film is free-standing and has that mean ε, and the sunlight is AM1.5G. The sphere is far smaller than the wavelength, and a value for a range is a mean over photon energy. The dip is the lowest clear local minimum from 390 to 750 nm, and its place is only rough.", "r²SCAN+rVV10 misplaces the f levels of La, so the transitions from or to them are unreliable.", "The lowest plasmon is taken as the first energy at which ε₁ rises through zero with an ε₂ under 2, or under 5 if that zero is sharp. The strongest peak of energy loss can lie far higher. Over 8 eV ε₁ often grazes zero, so the plasmon can be many eV wide, and another zero could have counted. Its energy hasn't been tested against measurement."], "values": {"unscreened_plasma_energy_of_free_electrons_eV": 3.44, "least_unscreened_plasma_energy_over_polarisations_eV": 2.66, "polarisation_of_plasmon_and_onset": "along c", "lowest_plasmon_eV": 13.92, "interband_onset_eV": null, "reflectance_percent": {"450 nm": 48, "550 nm": 52, "633 nm": 55, "650 nm": 55}, "permittivity_at_633_nm": {"ε1": -2.1, "ε2": 17}, "dip_in_reflectance": {"wavelength_nm": 490, "reflectance_percent": 47}, "interband_ε2": {"0.5 eV": 74, "0.75 eV": 44, "1 eV": 33, "1.25 eV": 26, "1.5 eV": 22, "2 eV": 17, "3 eV": 18, "5 eV": 8.5}, "plasmonic_quality_−ε1/ε2_at_633_nm": 0.12, "colour_CIELAB": {"L*": 77, "a*": 3, "b*": 4, "C*": 5}, "sunlight_absorbed_by_an_opaque_piece_percent": 40, "daylight_through_a_10_nm_film_percent": 29, "width_of_hyperbolic_range_eV": 0.0, "absorption_of_a_small_sphere_in_water_um2_per_um3": {"400 to 700 nm": 15, "700 to 1350 nm": 5.1}, "mean_interband_ε2_from_800_to_2500_nm": 36}, "structure": {"cell": {"a": 13.621, "c": 4.364}, "sites": [["La", "6l", 0.2257, 0.4514, 0], ["Ga", "6j", 0.1813, 0, 0], ["Bi", "1b", 0, 0, 0.5], ["Bi", "2d", "1/3", "2/3", 0.5], ["Bi", "3f", 0.5, 0, 0], ["Bi", "6k", 0.3243, 0, 0.5]], "relaxed_in": "r²SCAN+rVV10", "starting_structure": "a measured one from the Crystallography Open Database"}, "ground_state": {"method": "r²SCAN+rVV10", "program": "dft", "energy_above_hull_meV_per_atom": 0, "magnetic_order": "none"}, "notes_on_the_results": {"notes": ["The free electrons' plasma energy is 3.44 eV (2.7 across c and 4.6 along c). The plasmon is given for light polarised along c, where the crystal conducts best. With the transitions between bands, the lowest plasmon lies at 13.92 eV, where that polarisation's ε₁ rises through zero and ε₂, with the free electrons' part, is 0.45.", "Up to 8 eV, the mean ε₂ of the transitions between bands has a local peak of 18 at 3.0 eV. For light polarised along c, the ε₂ of the transitions between bands is already over 1 at 0.3 eV, the lowest energy that is looked at, so no onset is given. A clear window, in which it stays under 1 just above the plasmon, is looked for only where the plasmon lies under 5 eV.", "At 633 nm, by axis, ε is 1.8 + 17i across c and −10 + 18i along c. Depending on the polarisation, it reflects 50% across c and 65% along c, a contrast of 15 points.", "The absorption of a small sphere of it in water has no strong, clear peak between 0.5 and 5 eV, but rises to 61 μm² per μm³ by 5 eV. The sphere's plasmon needs ε₁ near −3.5 and a small ε₂.", "From 1.83 eV to 3.14 eV, ε₁ is negative for one polarisation and positive for another, and that is the widest of several such stretches. But to count as hyperbolic it has to be larger in size than ε₂ in both, and no such range is 0.05 eV wide. Within that stretch it comes nearest at 2.48 eV, where ε is 3.5 + 14i across c and −3.0 + 12i along c."]}, "run_times": {"this_property": ["r²SCAN+rVV10 single point with independent-particle optics (24 atoms, 160 k-points, 261 empty bands): 3.1 h on 16 vCPUs (AMD EPYC)."]}}